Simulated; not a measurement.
{"formula": "K3Eu(PO4)2", "space_group": "P2_1/m", "property": "Mössbauer parameters", "of": {"nucleus": "151Eu"}, "method": {"name": "r²SCAN", "program": "dft", "known_error": "In our tests its isomer shifts missed 26 measured ones by 1.3 mm/s on average, of a range of 14."}, "notes": ["The parameters are for atoms at rest. Velocities are for the γ ray of 21.54 keV. The coupling is eQVzz, for the ground level's tabulated quadrupole moment Q of +903 mb (Stone, IAEA, INDC(NDS)-0833, 2021).", "The isomer shift is against EuF₃, from the density at the nucleus by a straight line that is fitted to the measured shifts of 26 sites. It spreads the shifts of Eu(II) about half as widely again as they are measured. For Eu(III) it has held only in oxides and a fluoride. Beside Cl and Br, r²SCAN left that ion partly divalent, and its shift 4 mm/s too low. We haven't compared this nucleus's calculated couplings with measured ones.", "Spin–orbit coupling is left out, which can move the gradients at and beside Eu. In our tests it moved some heavy elements' by next to nothing, and Bi's in Bi₂Se₃ by over half.", "The gradients are those of the magnetic state, whose order, uneven filling of the orbitals or slight distortion can give a site a gradient or an asymmetry that the structure's symmetry forbids.", "The remaining notes are on the crystal's structure and ground state.", "r²SCAN puts Eu's filled 4f levels too high, which narrows the gap of a compound of divalent Eu or closes it, and its volume can be 5% too small. It also binds trivalent Eu too weakly, by about 0.6 eV for each Eu atom beyond its usual error, in our test against measurement.", "Beside the open 4f shell of trivalent Ce, Eu or Yb, the gap in r²SCAN usually opens at the 4f levels, and was 4 to 8 times too narrow in our tests on five oxides.", "r²SCAN can choose the wrong magnetic order, or give one to a crystal that really has none."], "caution": "The crystal's structure or ground state is in some doubt; see the notes after the results.", "structure": {"cell": {"a": 7.391, "b": 5.668, "c": 9.479, "beta": 90.76}, "sites": [["K", "2e", 0.0071, 0.25, 0.1907], ["K", "2e", 0.3014, 0.25, 0.9177], ["K", "2e", 0.8632, 0.25, 0.5908], ["Eu", "2e", 0.5076, 0.25, 0.2896], ["P", "2e", 0.3095, 0.25, 0.5727], ["P", "2e", 0.7346, 0.25, 0.9115], ["O", "2e", 0.2154, 0.25, 0.4259], ["O", "2e", 0.5143, 0.25, 0.5455], ["O", "2e", 0.6754, 0.25, 0.0676], ["O", "2e", 0.9401, 0.25, 0.8993], ["O", "4f", 0.2553, 0.028, 0.6569], ["O", "4f", 0.3443, 0.5275, 0.162]], "relaxed_in": "r²SCAN", "starting_structure": "a measured one from the Crystallography Open Database"}, "values": {"sites": {"Eu": {"isomer_shift_mm_per_s": 0.6, "quadrupole_coupling_mm_per_s": null}}}, "ground_state": {"method": "r²SCAN", "program": "dft", "energy_above_hull_meV_per_atom": 0, "magnetic_order": "ferromagnetic", "kind_of_order_is_decided_in_this_method": false}, "notes_on_the_results": {"notes": ["At Eu the calculation gives a quadrupole coupling eQVzz of −15.71 mm/s, from Vzz = −12.5 at 43° to its shortest bond (to O) and η = 0.19, with Vzz in 10²¹ V/m².", "No quadrupole coupling is given as a value, since the f shell isn't half full, and this calculation can't be relied on for which of its orbitals are filled.", "No hyperfine field is given, since in our tests at Eu and Gd its contact part was 3 to 8 times the whole measured field.", "The remaining notes are on the crystal's structure and ground state.", "Learned potentials relaxed some other structures of this formula and put them higher, and DFT didn't calculate them, so one may still be lower.", "Its Eu has a moment of about 6 μB, which marks it as trivalent, or nearly so. The real trivalent ion has no moment in its ground state, since its orbital moment, which is left out here, cancels its spin. r²SCAN also puts its one empty majority-spin 4f level at or just above the Fermi level, which closes any real gap or makes it far too narrow.", "The magnetic order is undecided, since the lowest states are too close to rank with confidence."]}, "run_times": {"this_property": ["r²SCAN single point with electric field gradients (28 atoms, 96 k-points, spin-polarised): 64 s on 16 vCPUs (AMD EPYC)."]}}